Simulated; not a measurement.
{"capacitor": "A film of wurtzite ZnO (0001), 8 cation planes thick, at the polar bulk's lattice, between CoAl(110) electrodes", "model": "It's a periodic stack at 0 K, which starts as one domain with abrupt, coherent interfaces, though the search may move their outermost anions. One slab of the electrode joins the film's top to the next image's bottom, which shorts the capacitor. The cell's area is 45.1 Å², each plane has 5 of the film's cations, and the electrodes are strained onto it. Unless a change is named, the film starts stoichiometric, in whole bilayers. Polarisation is counted from the flat, layered form's, so it points to the metal-polar face.", "method": "Plane-wave PAW DFT in VASP 6.6.1 at 520 eV, with 4 irreducible k-points, Gaussian smearing of 0.15 eV and no spin. For each face the learned potential PET-MAD proposed structures, from a basin-hopping search of the registry and the outermost atoms' places, at one orientation of the electrode. Where it found several low ones, they were ranked by three DFT steps each, in a film of 6 cation planes whose middle was held as in the bulk. The whole stack's atoms and its third cell vector were then relaxed in r²SCAN+rVV10, with PET-MAD proposing the steps. Every other method is a single point on that structure. A barrier is the distance from the Fermi level to the film's band edge, extrapolated to its outermost cations along the straight line of the electrostatic potential at its middle's atoms, whose slope is the field. In a polar (001) fluorite that line is fitted with a tail from each face, which falls to 31% a plane, so its field is the one that the middle would have without the faces' distortions. r²SCAN+rVV10's edges are those of a crystal that repeats the film's middle, on a Γ-centred mesh and without spin–orbit coupling. Each other method's edges are those, moved by its difference from r²SCAN+rVV10 in the bulk. r²SCAN+rVV10, PBEsol, LDA and RPBE, whose gaps are too small, are each self-consistent in the whole stack. The values with HSE06's edges keep r²SCAN+rVV10's potential and Fermi level in the stack. The polarisation is the Berry phase of the crystal that repeats the middle, and the displacement field adds the electrons' response to the film's field, by PBEsol's optical permittivity. A layer's offset is null where it lacks a fifth or more of the bulk's anions. A contact is a pair within 1.2 times the sum of its covalent radii, and isn't a bond where anions lie between two metals.", "known_errors": "These ideal interfaces miss our marks against measured ones, which are rough, oxidised and full of defects. Our 52 barriers with HSE06's edges are a mean of 0.6 eV (28%) off, counting three that we couldn't calculate as wholly wrong, and their changes between electrodes 0.47 eV (94%), with 71% of signs right. In GaN the Fermi level always came out too near the valence band, by up to 1.2 eV. In our own tests, HSE06 in the whole stack differed from its edges alone by a mean of 0.15 eV, and by up to 0.7 (25%). An electrode twice as thick moved two stacks' barriers by up to 0.07 eV (3%), and Quantum ESPRESSO matched VASP's PBEsol barriers to a mean of 0.01 eV (under 1%). The barriers' changes on switching also miss our mark. Eight are a mean of 0.7 eV (130%) from measured ones, which is worse than guessing no change. SrRuO₃'s screening length on BaTiO₃ is 2.1 and 3.4 times two measured ones. An electrode twice as thick moved two stacks' changes by 0.05 eV (14 and 10%). Faces of nearly the same energy can have very different barriers, and the search can miss a lower one. Between HfO₂, Hf₀.₅Zr₀.₅O₂ and ZrO₂ on one electrode, beyond the usual shift between those films, 30% of the barriers differed by over 0.25 eV (14% of their mean), and the worst by 2.5 eV, which can reverse the change on switching. So such a difference may come from the face that was found, and not from the film or electrode.", "numerical_checks": "The relaxation took 6 DFT points, and left a largest force of 0.022 eV/Å. A single point with spin ended with moments of up to 1.22 µB, on Co, and an energy 0.440 eV a cell lower. A finer k-mesh moves PBEsol's barriers by up to 0.061 eV (8.7% of its gap), and the voltage across the film from 0.983 to 0.964 V (by 2%). Spin moves r²SCAN+rVV10's barriers by up to 0.048 eV (4.1% of its gap), and the voltage across the film from 1.203 to 1.136 V (by 6%).", "doubts": ["Some of these results are doubtful; see the notes after them."], "the_film's_bulk": {"lattice": "stress-free", "atoms_in_its_cell": 4, "that_cell's_r²SCAN+rVV10_edges_A": [3.227, 3.227, 5.199], "angles_deg": [90.0, 90.0, 120.0], "gaps_eV": {"r²SCAN+rVV10": 1.19, "PBEsol": 0.71, "LDA": 0.76, "RPBE": 0.91, "HSE06": 2.55}, "the_polar_phase's_r²SCAN+rVV10_polarisation_across_the_film_uC_per_cm2": 85.2, "its_PBEsol_optical_permittivity": 4.97}, "the_electrodes": {"crystal": "CsCl-type CoAl", "face": "CoAl(110)", "r²SCAN+rVV10_bulk_a_b_c_A": [2.817, 2.817, 2.817], "principal_strains_to_fit_the_film_percent": [1.3, -0.8], "atomic_planes": 5, "atoms_in_its_first_plane": {"Al": 4, "Co": 4}}, "on_switching": {"about": "The downward state is the upward one inverted. Each polarity has its own lowest interfaces, so these include any change in their bonding or registry, which a real electrode may not follow. The effective screening length is ε₀ times the barrier's change over the displacement field's, and is negative where that bonding outweighs the imperfect screening.", "either_electrode": {"electron_barrier_with_the_polarisation_pointing_away_less_towards_it_eV": {"r²SCAN+rVV10": -1.2, "PBEsol": -0.98, "LDA": -0.95, "RPBE": -1.08, "the_methods_agree_in_sign": "yes", "PBEsol_on_a_finer_k-mesh": -0.96, "r²SCAN+rVV10_with_spin": -1.14}, "r²SCAN+rVV10_effective_screening_length_A": -0.058}}, "polarised_upwards": {"outcome": "It stays polar, with 104% of the bulk's polarisation across its middle.", "between_the_outermost_cation_planes_A": 18.31, "barriers_at_the_bottom_and_top_eV": {"HSE06's edges on r²SCAN+rVV10's line-up": {"for_electrons": [-0.55, 0.65], "for_holes": [3.09, 1.89]}, "r²SCAN+rVV10": {"for_electrons": [-0.99, 0.21], "for_holes": [2.18, 0.97]}, "PBEsol": {"for_electrons": [-1.03, -0.05], "for_holes": [1.73, 0.75]}, "LDA": {"for_electrons": [-1.0, -0.05], "for_holes": [1.75, 0.8]}, "RPBE": {"for_electrons": [-0.99, 0.08], "for_holes": [1.9, 0.82]}, "PBEsol_on_a_finer_k-mesh": {"for_electrons": [-0.97, -0.01], "for_holes": [1.67, 0.71]}, "r²SCAN+rVV10_with_spin": {"for_electrons": [-0.98, 0.16], "for_holes": [2.16, 1.02]}}, "upward_field_in_the_film_MV_per_cm": {"r²SCAN+rVV10": 6.6, "PBEsol": 5.4, "LDA": 5.2, "RPBE": 5.9}, "r²SCAN+rVV10_in_the_middle": {"upward_polarisation_of_its_structure_at_no_field_uC_per_cm2": 88.5, "upward_displacement_field_uC_per_cm2": 91.4, "strain_across_the_film_percent": 0.4}, "r²SCAN+rVV10_cation_planes_from_the_bottom": {"height_A": [0.0, 2.59, 5.2, 7.81, 10.42, 13.03, 15.63, 18.31], "cations'_offset_above_their_layer's_anions_A": [0.8, 0.66, 0.66, 0.65, 0.65, 0.65, 0.65, 0.72], "that_offset_in_the_bulk_A": [0.63, 0.63, 0.63, 0.63, 0.63, 0.63, 0.63, 0.63], "states_at_the_Fermi_level_per_eV_and_cation": [0.033, 0.0099, 0.0081, 0.0052, 0.0027, 0.002, 0.01, 0.047], "cations'_mean_Bader_charge_e": [1.01, 1.26, 1.26, 1.26, 1.26, 1.26, 1.26, 0.92]}, "r²SCAN+rVV10_interfaces": {"bottom": {"outermost_cations_to_the_electrode's_first_plane_A": 2.37, "that_plane's_buckling_A": 0.5, "outermost_non-metals'_heights_beyond_those_cations_A": {"O": [0.42, 0.43, 0.81, 1.15, 1.2]}, "contacts_from_the_film_to_the_electrode": [{"pair": "O–Al", "per_nm2": 13.3, "shortest_and_mean_A": [1.81, 1.87]}, {"pair": "O–Co", "per_nm2": 8.9, "shortest_and_mean_A": [1.93, 2.02]}, {"pair": "Zn–Co", "per_nm2": 11.1, "shortest_and_mean_A": [2.51, 2.62]}, {"pair": "Zn–Al", "per_nm2": 11.1, "shortest_and_mean_A": [2.71, 2.8]}], "this_face_has_reacted": "The electrode took 2 of the film's O in each cell, against 5 of its cations in a plane.", "Bader_charge_of_the_electrode's_nearer_half_e_per_nm2": 8.06, "outermost_non-metals'_mean_Bader_charges_e": {"O": -1.39}, "search": "PET-MAD relaxed 192 structures, and DFT tried 4. In J/m² over the chosen one they had 0.00, 0.08, 0.17, 0.25 in r²SCAN+rVV10, roughly, and 0.00, 0.04, 0.05, 0.13 on PET-MAD."}, "top": {"outermost_cations_to_the_electrode's_first_plane_A": 2.35, "that_plane's_buckling_A": 0.08, "outermost_non-metals'_heights_beyond_those_cations_A": {"O": [-0.78, -0.77, -0.68, -0.68, -0.68]}, "contacts_from_the_film_to_the_electrode": [{"pair": "Zn–Al", "per_nm2": 11.1, "shortest_and_mean_A": [2.56, 2.66]}, {"pair": "Zn–Co", "per_nm2": 17.7, "shortest_and_mean_A": [2.64, 2.78]}], "Bader_charge_of_the_electrode's_nearer_half_e_per_nm2": -0.22, "outermost_non-metals'_mean_Bader_charges_e": {"O": -1.25}, "search": "PET-MAD relaxed 192 structures, and DFT tried 4. In J/m² over the chosen one they had 0.02, 0.00, 0.21, 0.25 in r²SCAN+rVV10, roughly, and -0.04, 0.00, 0.01, 0.02 on PET-MAD."}}, "r²SCAN+rVV10_structure": {"formula": "O40Zn40Al20Co20", "cell_A": [[0.0, 5.59, 0.0], [-8.068, 2.795, 0.0], [1.75, -0.572, 30.999]], "only_these_atoms_are_printed": "those from 0.7 Å inside the outermost cations' planes to 3.7 Å outside", "atoms_x_y_z_A": "Co -5.32 3.03 -2.61; Co -1.44 2.85 -2.57; Co -5.32 5.60 -2.48; Al -3.41 1.47 -2.35; Co -1.38 5.74 -2.32; Al -7.51 4.32 -2.28; Al -3.27 4.23 -2.26; Al -7.43 7.11 -2.11; O -6.06 4.30 -1.20; O -0.13 2.85 -1.15; O -4.34 6.54 -0.81; O -3.32 3.79 -0.43; O -6.76 7.55 -0.42; Zn -1.79 2.53 -0.10; Zn -4.99 2.81 -0.04; Zn -0.33 5.67 0.02; Zn -2.76 5.64 0.02; Zn -6.16 5.78 0.09; O -4.89 2.82 17.63; O -6.39 5.62 17.63; O -1.61 2.85 17.63; Zn -1.61 0.94 18.00; Zn -6.59 3.75 18.33; Zn -4.69 6.54 18.33; Zn -3.30 3.73 18.44; Zn -7.98 6.52 18.45; Al -1.61 3.72 20.61; Co -3.63 2.29 20.65; Co -3.63 5.14 20.65; Co -7.66 7.94 20.66; Co -7.66 5.08 20.66; Al -1.61 0.93 20.68; Al -5.69 6.52 20.69; Al -5.61 3.72 20.69"}}, "notes_on_the_results": {"doubts": ["In this stack, the bottom face reacted in the search and isn't abrupt, as the electrode took 2 of the film's O in each cell, against 5 of its cations in a plane.", "In this stack, in r²SCAN+rVV10 a band edge at a face is past the Fermi level, so carriers have spilled into the film. "]}, "run_times": ["r²SCAN+rVV10 relaxation of the film's bulk crystal in VASP (4 atoms): 208 s on 32 vCPUs (AMD EPYC).", "r²SCAN+rVV10, PBEsol, LDA, RPBE, TASK band edges of the film's bulk crystal in VASP (4 atoms): 60 s on 32 vCPUs (AMD EPYC).", "HSE06 band edges of the film's bulk crystal in VASP (4 atoms): 144 s on 32 vCPUs (AMD EPYC).", "r²SCAN+rVV10 Berry phases and PBEsol optical permittivity of the film's bulk crystal in VASP (4 atoms): 251 s on 32 vCPUs (AMD EPYC).", "r²SCAN+rVV10 relaxation of an electrode's bulk crystal in VASP (2 atoms): 168 s on 16 vCPUs (AMD EPYC).", "search for an interface's structure with the learned potential PET-MAD, 2 runs (80 atoms): 232 to 315 s each on 32 vCPUs (AMD EPYC, Intel Xeon).", "first relaxation of a capacitor with the learned potential PET-MAD, 8 runs (100 to 120 atoms): 10 to 18 s each on 8 vCPUs (AMD EPYC, Intel Xeon).", "r²SCAN+rVV10 relaxation of a capacitor in VASP, with steps from PET-MAD, 8 runs (100 to 120 atoms): 2,147 to 4,260 s each on 32 vCPUs (AMD EPYC, Intel Xeon).", "r²SCAN+rVV10 single point of a capacitor in VASP, with Bader charges by critic2 (120 atoms): 1,283 s on 32 vCPUs (AMD EPYC).", "PBEsol, LDA, RPBE single points of a capacitor in VASP (120 atoms): 1,839 s on 32 vCPUs (AMD EPYC).", "PBEsol single point of a capacitor in VASP (120 atoms): 1,922 s on 32 vCPUs (AMD EPYC).", "r²SCAN+rVV10 single point of a capacitor with spin in VASP (120 atoms): 2,702 s on 32 vCPUs (AMD EPYC).", "r²SCAN+rVV10 band edges and Berry phase of a crystal that repeats the film's middle in VASP (4 atoms): 35 s on 32 vCPUs (AMD EPYC)."]}